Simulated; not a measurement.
{"formula": "Sr3CaIrO6", "space_group": "R-3c", "property": "pair of antisites", "of": {"defect": "Ca and Sr on each other's sites", "charge": 0}, "method": {"name": "r²SCAN supercell, relaxed in a fixed cell", "program": "dft", "known_error": "It wasn't checked against measurement; in our tests larger cells changed it by up to 0.52 eV, and may change it by more where the two atoms aren't neighbours or leave their sites."}, "notes": ["Two nearby atoms of unlike elements, from among Ca, Ir and Sr, were exchanged in a ferromagnetic supercell of 88 atoms that repeats every 11.5 Å, and all atoms were relaxed in the fixed cell.", "Only the neutral defect was calculated, though in a crystal with a gap a charged one may cost less.", "The values leave out spin–orbit coupling.", "The remaining notes are on the crystal's structure and ground state.", "The magnetic orders were compared without spin–orbit coupling, which is strong on Ir, and can change which is lowest.", "r²SCAN can choose the wrong magnetic order, or give one to a crystal that really has none."], "caution": "The crystal's structure or ground state is in some doubt; see the notes after the results.", "structure": {"cell": {"a": 9.743, "c": 11.459}, "sites": [["Sr", "18e", 0.3639, 0, 0.25], ["Ca", "6a", 0, 0, 0.25], ["Ir", "6b", 0, 0, 0], ["O", "36f", 0.0239, 0.1798, 0.3946]], "relaxed_in": "r²SCAN", "starting_structure": "a calculated one from the Materials Project"}, "values": {"energy_to_exchange_two_nearby_atoms_eV": 0.97}, "ground_state": {"method": "r²SCAN", "program": "dft", "energy_above_hull_meV_per_atom": 0, "magnetic_order": "ferromagnetic"}, "notes_on_the_results": {"notes": ["The cheapest pair is Ca–Sr (3.65 Å), whose exchange takes 0.97 eV.", "The mean distance to the atoms that were nearest to each site goes from 2.34 to 2.43 Å with Sr on Ca's site (6 O) and from 2.64 to 2.60 Å with Ca on Sr's site (8 O, which end at 2.44 to 2.91 Å).", "The crystal's gap in r²SCAN is 0.14 eV, and the swap leaves no level deep in it, and no free electrons or holes.", "A learned potential (PET-OMat) gave DFT its first guesses, and found no other low minimum by pushing the atoms around this pair, leaving aside any in which it goes back. Also relaxed: Ca–Sr (3.68 Å), at the same energy; Ca–Sr (3.62 Å), at the same energy; Ca–Sr (3.54 Å), 0.02 eV higher; Ca–Sr (3.56 Å), 0.03 eV higher. Further pairs were relaxed only with that potential, which puts Ca–Ir (2.86 Å), Ir–Sr (3.26 Å), Ir–Sr (3.25 Å) and another Ir–Sr (3.26 Å) higher, though it can misrank them.", "The remaining notes are on the crystal's structure and ground state.", "A distortion to a lower symmetry strains the crystal by up to 0.8% and shifts atoms by up to 0.03 Å, which is averaged out in the structure that is given.", "Without a U, the gap in r²SCAN of a compound with moments on an open d shell can be several times too narrow."]}, "run_times": {"this_property": ["The learned potential PET-OMat, relaxations of a supercell with an antisite pair (88 atoms, 9 defect positions): 99 s on 16 vCPUs (AMD EPYC).", "r²SCAN relaxation in a fixed cell, 6 runs (88 atoms, 8 k-points, spin-polarised): from 79 s (4 steps) to 2.0 min (5 steps) on 16 vCPUs (AMD EPYC), summing to 10 min.", "r²SCAN single point, 16 runs (spin-polarised): from 23 s (22 atoms, 144 k-points) to 6.6 min (88 atoms, 36 k-points) on 16 vCPUs (AMD EPYC), summing to 35 min.", "r²SCAN single point (22 atoms, 32 k-points, spin-polarised): 27 s on 4 vCPUs (AMD EPYC).", "Together these used 13 vCPU-hours.", "Its runs, timed or not, include those on the perfect crystal."]}}